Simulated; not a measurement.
{"formula": "C16H12N2", "space_group": "P2_1/c", "property": "band gap", "method": {"name": "HSE06, without phonons or spin–orbit coupling, but for the values that name the coupling", "program": "dft", "known_error": "In our tests on crystals of molecules or rare-gas atoms, HSE06's gap was 2 to 4.6 eV narrower than our G₀W₀'s and 3.8 narrower than one measured band gap, though 0.3 above one edge of absorption."}, "notes": ["Coordinates of k are in the reciprocal axes of the conventional cell."], "structure": {"cell": {"a": 7.67, "b": 5.757, "c": 14.761, "beta": 117.59}, "sites": [["C", "4e", 0.0623, 0.0603, 0.4781], ["C", "4e", 0.1255, 0.0373, 0.2365], ["C", "4e", 0.2774, 0.0373, 0.5498], ["C", "4e", 0.3255, 0.0115, 0.3105], ["C", "4e", 0.3786, 0.2166, 0.6176], ["C", "4e", 0.3786, 0.6666, 0.0523], ["C", "4e", 0.4242, 0.1921, 0.3789], ["C", "4e", 0.4246, 0.6941, 0.8125], ["H", "4e", 0.0216, 0.2438, 0.4648], ["H", "4e", 0.0282, 0.5186, 0.9043], ["H", "4e", 0.3016, 0.1238, 0.1151], ["H", "4e", 0.3016, 0.6963, 0.4979], ["H", "4e", 0.3443, 0.1516, 0.8775], ["H", "4e", 0.347, 0.6666, 0.2597], ["N", "4e", 0.0357, 0.5564, 0.3266]], "relaxed_in": "r²SCAN+rVV10", "starting_structure": "a measured one from the Crystallography Open Database"}, "values": {"band_gap_eV": 4.48, "gap_type": "indirect", "valence_top_at": "Γ", "conduction_bottom_at": "zone-boundary point k = (0, 0.5, 0.5)", "least_direct_gap_eV": 4.53, "least_direct_gap_at": "zone-boundary point k = (0, 0.5, 0.5)", "band_gap_with_spin_orbit_eV": 4.48}, "ground_state": {"method": "r²SCAN+rVV10", "program": "dft", "energy_above_hull_meV_per_atom": 208, "band_gap_eV": 3.75, "magnetic_order": "none"}, "notes_on_the_results": {"notes": ["Spin–orbit coupling doesn't change the gap in r²SCAN on this structure, and so is taken not to change HSE06's.", "The remaining notes are on the crystal's structure and ground state.", "Its volume ends 6% smaller than in the measured structure from which it began. The calculation leaves out thermal and zero-point expansion."]}, "run_times": {"this_property": ["HSE06 single point with band energies (60 atoms, 12 k-points, bands at 7 k-points): 29 s on 16 vCPUs (AMD EPYC).", "r²SCAN single point, 2 runs (60 atoms): 7 s (18 k-points) and 14 s (80 k-points) on 16 vCPUs (AMD EPYC).", "r²SCAN single point with band energies, 2 runs (60 atoms, 18 k-points): 7 s (bands at 19 k-points) and 19 s (bands at 49 k-points) on 16 vCPUs (AMD EPYC).", "r²SCAN+SOC single point with band energies (60 atoms, 18 k-points, with a search for the band edges over many further k-points): 25 s on 16 vCPUs (AMD EPYC).", "Together these used 27 vCPU-minutes.", "Of these, the runs added for a study of the band edges with spin–orbit coupling (methods run: r²SCAN, r²SCAN+SOC) used 19 vCPU-minutes.", "A calculation may also rest on runs that weren't added for it."]}}